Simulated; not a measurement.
{"formula": "Bi4MnS7", "space_group": "C2/m", "property": "refractive index and optical absorption", "method": {"name": "r²SCAN by independent particles, moved to HSE06's gap, without excitons, local fields, phonons or spin–orbit coupling", "program": "dft", "known_error": "In our test on PbTe, whose gap spin–orbit coupling nearly closes, this method falsely made it a solar cell of 28% efficiency."}, "notes": ["Spin–orbit coupling, which is left out, may change the gap and this spectrum.", "The onsets share the error of HSE06's gap. In our tests on 44 magnetic insulators of 3d metals, HSE06 missed the measured gap, mostly an edge of absorption, by 0.7 eV on average, and was usually too wide.", "The remaining notes are on the crystal's structure and ground state.", "A non-collinear magnetic order, of which none was calculated, may be lower.", "The ground state's two gaps alone don't show whether spin–orbit coupling has inverted the bands.", "Without spin–orbit coupling, the gap in r²SCAN of a compound of Pb, Bi or Po can be far wider than the real one, as it is in PbTe and Bi₂Te₃.", "With spin–orbit coupling a gap in r²SCAN is usually too narrow, unless the bands are inverted, so it needn't be nearer the real one than the gap without.", "r²SCAN can choose the wrong magnetic order, or give one to a crystal that really has none."], "caution": "Some of these results are doubtful; see the notes after them.", "values": {"refractive_index_at_long_wavelengths": 3.28, "electronic_permittivity": 10.7, "refractive_index_at_589_nm": 3.9, "refractive_index_at_589_nm_by_polarisation": {"at 28° from c": 3.54, "at 14° from a": 3.99, "along b": 4.15}, "birefringence_at_long_wavelengths": 0.377, "birefringence_at_589_nm": 0.614, "abbe_number": null, "onset_of_direct_absorption_at_1_per_μm_eV": 2.18, "onset_above_band_gap_eV": 0.57, "onset_of_direct_absorption_at_10_per_μm_eV": 2.56, "direct_absorption_at_589_nm_per_μm": 0.34, "efficiency_of_an_ideal_solar_cell_0.5_μm_thick_by_direct_absorption_percent": 14.3}, "structure": {"cell": {"a": 12.922, "b": 3.978, "c": 11.991, "beta": 104.76}, "sites": [["Bi", "4i", 0.1204, 0, 0.4257], ["Bi", "4i", 0.3198, 0, 0.1595], ["Mn", "2a", 0, 0, 0], ["S", "2d", 0, 0.5, 0.5], ["S", "4i", 0.0317, 0, 0.8051], ["S", "4i", 0.2566, 0, 0.6403], ["S", "4i", 0.3516, 0, 0.9524]], "relaxed_in": "r²SCAN", "starting_structure": "a measured one from the Crystallography Open Database"}, "ground_state": {"method": "r²SCAN", "program": "dft", "energy_above_hull_meV_per_atom": 7, "magnetic_order": "antiferromagnetic"}, "notes_on_the_results": {"notes": ["Spin–orbit coupling takes much of r²SCAN's gap, so this spectrum, which lacks it, may be far from the real one.", "Every transition is moved up by 0.56 eV, which makes the least direct gap 1.74 eV, as in HSE06. The band gap in HSE06 is 1.61 eV, and without phonons nothing is absorbed between the two.", "The transition across r²SCAN's least direct gap is forbidden or nearly so: its Kane energy 2|p|²/m is under 0.01 eV. The first transition at that point whose mean Kane energy is 1 eV or more lies 0.36 eV higher.", "Direct absorption that is under 1 per μm, but can still matter in a thick piece, begins at the least direct gap of 1.74 eV.", "Some polarisation reaches 1 per μm at 2.12 eV, and at 2.29 eV all of them do, a spread of 0.17 eV.", "Up to 9 eV, the mean ε₂, smoothed, has a peak of 21 at 3.6 eV.", "Light of 589 nm lies above the direct gap, so the index there is the real part of a complex one, which we haven't tested and which can change fast with the wavelength. The mean index rises by 0.7057 from 656 to 486 nm, for an Abbe number of 4.1, which doesn't count, since the crystal absorbs at or near those wavelengths.", "Sunlight (AM1.5G) offers 25.2 mA/cm² above the band gap of 1.61 eV, of which a film 500 nm thick on a mirror, with no reflection at its front, absorbs 12.1. With only the radiative loss of a perfect absorber with that gap, a film's efficiency would be 14.3%.", "In a magnet one shift for all transitions is crude, and those within an ion's own shell, which colour many such crystals, are missing. With Bi, spin–orbit coupling could lower the edge by as much as 1.2 eV. If p, d or f levels of Bi form a band edge, spin–orbit coupling mixes them, which can brighten a weak or forbidden transition, though not one that parity forbids, and can shrink the spread between polarisations."]}, "run_times": {"this_property": ["HSE06 single point with band energies (24 atoms, 18 k-points, bands at 2 k-points, spin-polarised): 6.1 min on 32 vCPUs (Intel Xeon).", "r²SCAN single point with independent-particle optics, 2 runs (24 atoms, 90 k-points, spin-polarised): 43 s (1 k-point for the optics, 46 empty bands) and 65 min (119 empty bands) on 16 vCPUs (AMD EPYC).", "Together these used 21 vCPU-hours."]}}